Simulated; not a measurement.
{"formula": "SrSnO3", "space_group": "R-3c", "property": "Bader charges", "method": {"name": "r²SCAN, with Bader's analysis of the density", "program": "our DFT code", "known_error": "In our tests on over 100 crystals, our DFT code's and VASP's mean charges of an element differed by 0.01 e in the median, and by about 0.3 e at most, in perchlorates, where our DFT code's match a calculation with all the electrons."}, "notes": ["A Bader charge is not an oxidation state: in a salt it's usually smaller, and in an alloy it also counts how the atoms share the space.", "Our own script averages the atoms' charges, and gives any maximum of the density on a bond between two like atoms of a non-metal or metalloid to those atoms.", "The values leave out spin–orbit coupling.", "The remaining notes are on the crystal's structure and ground state.", "The gap in r²SCAN is typically 20 to 30% too narrow, by our tests."], "values": {"mean_charges_e": {"Sr": 1.63, "Sn": 2.59, "O": -1.41}, "mean_basin_volumes_Å3": {"Sr": 16.1, "Sn": 9.5, "O": 13.6}}, "structure": {"cell": {"a": 5.75, "c": 13.9}, "sites": [["Sr", "6a", 0, 0, 0.25], ["Sn", "6b", 0, 0, 0], ["O", "18e", 0.4389, 0, 0.25]], "relaxed_in": "r²SCAN", "starting_structure": "a calculated one from the Open Quantum Materials Database"}, "ground_state": {"method": "r²SCAN", "program": "our DFT code", "energy_above_hull_meV_per_atom": 0, "magnetic_order": "none"}, "run_times": {"this_property": ["Our DFT code, r²SCAN single point with Bader charges (10 atoms, 7×7×7 k-mesh): 12 s on 4 vCPUs (AMD EPYC)."]}}